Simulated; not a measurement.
{"formula": "Cs3Tl3CaCl8", "space_group": "R-3m", "property": "relaxed structure and formation energy", "method": {"name": "r²SCAN+rVV10", "program": "our DFT code"}, "notes": ["A learned potential took the relaxation's first steps, and DFT finished it. No distortion of lower symmetry was looked for, except any that an order of spins or orbitals brings, so the crystal may be unstable against one.", "The values with spin–orbit coupling rest on a further run, with no atom moved. All the others leave it out. In our tests on six compounds, our DFT code and VASP differed by 0.01 eV per atom on average in the coupling's effect on the formation energy.", "The hull is built from a list of measured and predicted phases of these elements, in the same method. Most of those were relaxed by a learned potential and then loosely by DFT, which in a few left the potential's cell as it was.", "Without spin–orbit coupling, which lowers free atoms of Tl, Pb, Bi and Po, the cohesive energy is too high.", "A label such as Cl1 counts that element's sites, in the structure's order.", "The formation energy is relative to bcc Cs, hcp Tl, fcc Ca and Cl₂ molecules.", "Our list of phases has no other structure of this formula, so none was compared.", "Without spin–orbit coupling, the gap in r²SCAN+rVV10 of a halide of Tl or Pb is typically about 10% too narrow.", "With spin–orbit coupling a gap in r²SCAN+rVV10 is usually too narrow, so it needn't be nearer the real one than the gap without."], "values": {"formation_energy_eV_per_atom": -1.945, "energy_above_hull_meV_per_atom": 62, "cohesive_energy_eV_per_atom": 3.42, "band_gap_eV": 4.08, "gap_is_direct": false, "least_direct_gap_eV": 4.26, "density_g_per_cm3": 3.93, "volume_Å3_per_atom": 37.63, "magnetic_order": "none", "formation_energy_with_spin_orbit_eV_per_atom": -1.909, "band_gap_with_spin_orbit_eV": 3.89, "least_direct_gap_with_spin_orbit_eV": 4.07, "dimensions_of_bonding": 3, "is_polar": false, "nearest_neighbours_Å": {"Ca–Cl": 2.76, "Tl–Cl": 3.18, "Cs–Cl": 3.39}, "neighbours": {"Cs": "6 Cl (2 at 3.39 and 4 at 3.43 Å) [CsCl₆ octahedron, angles 70 to 110°]", "Tl": "6 Cl (2 at 3.18 and 4 at 3.22 Å) [TlCl₆ octahedron, angles 74 to 106°]", "Ca": "6 Cl at 2.76 Å [CaCl₆ octahedron]", "Cl1": "3 Tl at 3.18 Å and 3 Cs at 3.39 Å", "Cl2": "1 Ca at 2.76 Å, 2 Tl at 3.22 Å and 2 Cs at 3.43 Å"}, "lowest_mixture_of_other_formulas": [{"formula": "TlCl", "space_group": "Pm-3m", "share_of_atoms": 0.4, "formation_energy_eV_per_atom": -1.214, "structure_is_from": "the Materials Project"}, {"formula": "CsCaCl3", "space_group": "Pm-3m", "share_of_atoms": 0.333, "formation_energy_eV_per_atom": -2.691, "structure_is_from": "the Materials Project"}, {"formula": "CsCl", "space_group": "Pm-3m", "share_of_atoms": 0.267, "formation_energy_eV_per_atom": -2.341, "structure_is_from": "the Materials Project"}], "energy_above_that_mixture_meV_per_atom": 62}, "structure": {"cell": {"a": 9.07, "c": 23.767}, "sites": [["Cs", "9d", 0.5, 0, 0.5], ["Tl", "9e", 0.5, 0, 0], ["Ca", "3a", 0, 0, 0], ["Cl", "6c", 0, 0, 0.2574], ["Cl", "18h", 0.1441, 0.8559, 0.0662]], "relaxed_in": "r²SCAN+rVV10", "before_relaxation": {"source": "a calculated one from the Alexandria database", "space_group": "R-3m", "cell": {"a": 9.318, "c": 23.94}, "sites": [["Cs", "9d", 0.5, 0, 0.5], ["Tl", "9e", 0.5, 0, 0], ["Ca", "3a", 0, 0, 0], ["Cl", "6c", 0, 0, 0.257], ["Cl", "18h", 0.1426, 0.8574, 0.066]]}}, "notes_on_the_results": {"notes": ["Through its 6 Cl, Tl shares edges with 4 Tl and 2 Ca. Through its 6 Cl, Ca shares edges with 6 Tl. That count leaves out Cs.", "No moments survive from a start with parallel spins.", "The band gap is indirect, from the zone-boundary point k = (0.5, 0, 0.5) to the zone-boundary point k = (0, 0, 1.5). The least direct gap lies at the zone-boundary point k = (0, 0, 1.5). Here k is in the reciprocal axes of the conventional cell."], "on_the_method": {"known_error": "On compounds with a large volume per atom in our tests, it missed measured formation enthalpies by 0.06 eV per atom and volumes by 1.7% on average. Its competing phases and elements may have used any of our builds. Put on one zero, their energies agreed within 0.13 meV per atom in nine of ten, but about one magnetic run in fifty ended in another state."}}, "run_times": {"relaxation_and_ground_state": ["The learned potential PET-MAD, first guess at the structure, which DFT may not use (15 atoms): 13 s on 4 vCPUs (Intel Xeon).", "Our DFT code, r²SCAN+rVV10 single point, 2 runs (15 atoms, 16 k-points): 5 s and 9 s (spin-polarised) on 4 vCPUs (AMD EPYC).", "Our DFT code, r²SCAN+rVV10 relaxation (15 atoms, 16 k-points, 5 steps): 12 s on 4 vCPUs (AMD EPYC).", "Our DFT code, r²SCAN+rVV10 relaxation (15 atoms, 4×4×4 k-mesh, 2 steps): 15 s on 16 vCPUs (Intel Xeon).", "Our DFT code, r²SCAN+rVV10 single point with band energies, 2 runs (15 atoms, 16 k-points): 9 s (bands at 19 k-points) and 14 s (bands at 28 k-points) on 16 vCPUs (Intel Xeon).", "Our DFT code, r²SCAN+rVV10+SOC single point with band energies, 2 runs (15 atoms, 16 k-points): 15 s (bands at 9 k-points) and 17 s (with a search for the band edges over many further k-points) on 16 vCPUs (Intel Xeon).", "Together these used 21 vCPU-minutes."]}}